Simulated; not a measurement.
{"formula": "Sc2AgSn", "space_group": "Fm-3m", "property": "Mössbauer parameters", "of": {"nucleus": "119Sn"}, "method": {"name": "r²SCAN", "program": "dft", "known_error": "In our tests its isomer shifts missed 27 measured ones by 0.12 mm/s on average, and its splittings were typically a quarter off, and too large for tin(II)."}, "notes": ["The parameters are for atoms at rest. Velocities are for the γ ray of 23.87 keV.", "The hyperfine field rests on the calculated magnetic order, leaves out its orbital and dipolar parts, and isn't given as a value. At Sb in Pd₂MnSb it was 15% too large (Phys. Rev. C 13, OSTI 7362589).", "The isomer shift is against CaSnO₃ or SnO₂, from the density at the nucleus by a straight line that is fitted to the measured shifts of 27 sites. How well it ranks similar crystals hasn't been tested.", "The values leave out spin–orbit coupling.", "The remaining notes are on the crystal's structure and ground state.", "r²SCAN can give a metal moments that are too large, or that the real one lacks, and can choose the wrong order."], "values": {"sites": {"Sn": {"isomer_shift_mm_per_s": 1.79, "quadrupole_splitting_mm_per_s": 0, "contact_hyperfine_field_T": null}}}, "structure": {"cell": {"a": 6.968}, "sites": [["Sc", "8c", 0.25, 0.25, 0.25], ["Ag", "4a", 0, 0, 0], ["Sn", "4b", 0.5, 0.5, 0.5]], "relaxed_in": "r²SCAN", "starting_structure": "a calculated one from the Alexandria database"}, "ground_state": {"method": "r²SCAN", "program": "dft", "energy_above_hull_meV_per_atom": 73, "magnetic_order": "ferromagnetic"}, "notes_on_the_results": {"notes": ["At Sn the calculation gives a contact hyperfine field of −12.4 T, counted as positive along the crystal's net spin moment.", "By Löwdin's projections, Sn's valence shell holds 1.44 s and 3.54 p electrons. These counts move charge from anions to cations, so they compare only between sites with like neighbours, and to about 0.03 electron. In a few test crystals an s electron was worth about +3.6 mm/s of shift, and a p electron −0.4."]}, "run_times": {"this_property": ["r²SCAN single point with electric field gradients (4 atoms, 23×23×23 k-mesh, spin-polarised): 23 s on 16 vCPUs (AMD EPYC).", "r²SCAN single point with electric field gradients (4 atoms, 17×17×17 k-mesh, spin-polarised): 87 s on 4 vCPUs (Intel Xeon).", "r²SCAN single point (4 atoms, 14×14×14 k-mesh, spin-polarised): 27 s on 4 vCPUs (AMD EPYC).", "Together these used 14 vCPU-minutes."]}}